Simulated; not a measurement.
{"formula": "Sc7Sn3N2", "space_group": "I4/mmm", "property": "Mössbauer parameters", "of": {"nucleus": "119Sn"}, "method": {"name": "r²SCAN", "program": "dft", "known_error": "In our tests its isomer shifts missed 27 measured ones by 0.12 mm/s on average, and its splittings were typically a quarter off, and too large for tin(II)."}, "notes": ["The parameters are for atoms at rest. Velocities are for the γ ray of 23.87 keV. The splitting has the sign of eQVzz, for the excited level's tabulated quadrupole moment Q of −132 mb (Stone, IAEA, INDC(NDS)-0833, 2021). A site's number counts its element's sites in the structure's order.", "The isomer shift is against CaSnO₃ or SnO₂, from the density at the nucleus by a straight line that is fitted to the measured shifts of 27 sites. How well it ranks similar crystals hasn't been tested.", "Spin–orbit coupling is left out, which can move the gradients at and beside Sn. In our tests it moved some heavy elements' by next to nothing, and Bi's in Bi₂Se₃ by over half."], "structure": {"cell": {"a": 4.408, "c": 23.795}, "sites": [["Sc", "2a", 0, 0, 0], ["Sc", "4e", 0, 0, 0.1893], ["Sc", "8g", 0, 0.5, 0.0936], ["Sn", "2b", 0, 0, 0.5], ["Sn", "4e", 0, 0, 0.3161], ["N", "4e", 0, 0, 0.0945]], "relaxed_in": "r²SCAN", "starting_structure": "a calculated one from the Alexandria database"}, "values": {"sites": {"Sn1": {"isomer_shift_mm_per_s": 1.59, "quadrupole_splitting_mm_per_s": 0.03, "Vzz_1e21_V_per_m2": -0.4, "asymmetry": 0, "Vzz_axis": "along c"}, "Sn2": {"isomer_shift_mm_per_s": 1.77, "quadrupole_splitting_mm_per_s": 0.31, "Vzz_1e21_V_per_m2": -3.73, "asymmetry": 0, "Vzz_axis": "along c (towards a neighbouring Sc)"}}, "mean_isomer_shift_mm_per_s": 1.71}, "ground_state": {"method": "r²SCAN", "program": "dft", "energy_above_hull_meV_per_atom": 15, "magnetic_order": "none"}, "notes_on_the_results": {"notes": ["By Löwdin's projections, Sn1's valence shell holds 1.38 s and 3.51 p electrons, of which the p orbital along the axis of Vzz holds 1.17 electrons, and the two across it 1.17 each on average; Sn2's valence shell holds 1.46 s and 3.49 p electrons, of which the p orbital along the axis of Vzz holds 1.20 electrons, and the two across it 1.14 each on average. These counts move charge from anions to cations, so they compare only between sites with like neighbours, and to about 0.03 electron. In our tests an imbalance of under 0.2 electron followed the gradient poorly. In a few test crystals an s electron was worth about +3.6 mm/s of shift, and a p electron −0.4."]}, "run_times": {"this_property": ["r²SCAN single point with electric field gradients (12 atoms, 800 k-points): 9 s on 16 vCPUs (AMD EPYC).", "r²SCAN single point with electric field gradients (12 atoms, 512 k-points): 30 s on 4 vCPUs (AMD EPYC).", "r²SCAN single point (12 atoms, 512 k-points): 37 s on 4 vCPUs (AMD EPYC).", "Together these used 6.9 vCPU-minutes."]}}